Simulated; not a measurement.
{"formula": "Mo2N", "space_group": "Pbcn", "property": "electric field gradients and quadrupole couplings", "method": {"name": "r²SCAN", "program": "dft", "known_error": "In our tests on 74 crystals, 83 quadrupole couplings of various elements lay typically 10% from the measured ones, and within 25% four times in five, though small ones can be far off."}, "notes": ["The gradients are for atoms at rest. Vzz is the tensor's principal value of largest size. A coupling is the size of eQVzz/h, for the isotope's tabulated quadrupole moment Q (Stone, IAEA, INDC(NDS)-0833, 2021)."], "caution": "Some of these results are doubtful; see the notes after them.", "structure": {"cell": {"a": 4.871, "b": 5.965, "c": 5.027}, "sites": [["Mo", "8d", 0.2459, 0.1358, 0.0951], ["N", "4c", 0, 0.3819, 0.25]], "relaxed_in": "r²SCAN", "starting_structure": "a calculated one from the Alexandria database"}, "values": {"sites": {"Mo": {"Vzz_1e21_V_per_m2": -1.05, "asymmetry": 0.23, "isotope": "95Mo", "quadrupole_coupling_size_MHz": 0.557, "highest_NQR_line_MHz": 0.165}, "N": {"Vzz_1e21_V_per_m2": 0.7, "asymmetry": 0.92, "Vzz_axis": "at 79° to its shortest bond (to Mo)", "isotope": "14N", "quadrupole_coupling_size_MHz": 0.348, "highest_NQR_line_MHz": 0.34}}}, "ground_state": {"method": "r²SCAN", "program": "dft", "energy_above_hull_meV_per_atom": 45, "magnetic_order": "none"}, "notes_on_the_results": {"notes": ["By Löwdin's projections, N's p orbital along the axis of Vzz holds 1.36 electrons, and the two across it 1.37 each on average. These counts move charge from anions to cations, so they compare only between sites with like neighbours, and to about 0.03 electron. In our tests an imbalance of under 0.2 electron followed the gradient poorly.", "At Mo, a coarser mesh of k-points may change the gradient by up to a quarter, or by 0.04 × 10²¹ V/m² where it is small.", "Where the asymmetry is near 1, Vzz's sign and axis say little.", "The remaining notes are on the crystal's structure and ground state.", "Another structure of this formula, one built by analogy with a form of Tc₂N, in space group P6_3/mmc, lies 26 meV per atom below the crystal."]}, "run_times": {"this_property": ["r²SCAN single point with electric field gradients (12 atoms, 1,296 k-points): 13 s on 16 vCPUs (AMD EPYC).", "r²SCAN single point with electric field gradients (12 atoms, 588 k-points): 32 s on 4 vCPUs (Intel Xeon).", "r²SCAN single point (12 atoms, 588 k-points): 25 s on 4 vCPUs (AMD EPYC).", "Together these used 7.3 vCPU-minutes."]}}